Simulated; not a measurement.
{"formula": "C28H40NiO2P2", "space_group": "P-1", "property": "band gap", "method": {"name": "HSE06, without phonons or spin–orbit coupling, but for the values that name the coupling", "program": "dft", "known_error": ""}, "notes": ["If this gap lies between the filled and the empty d levels of Ni, HSE06 may overstate it, since in pyrite it sets such levels over 1 eV farther apart than GW does (Zhang and Jiang, 2021, Front. Chem. 9, 747972).", "Coordinates of k are in the reciprocal axes of the conventional cell."], "values": {"band_gap_eV": 3.75, "gap_type": "indirect, but nearly direct", "valence_top_at": "zone-boundary point k = (0, 0, 0.5)", "conduction_bottom_at": "zone-boundary point k = (0, 0.5, 0.5)", "least_direct_gap_eV": 3.77, "least_direct_gap_at": "zone-boundary point k = (0, 0.5, 0.5)", "band_gap_with_spin_orbit_eV": 3.74}, "structure": {"cell": {"a": 8.273, "b": 9.81, "c": 10.021, "alpha": 62.69, "beta": 66.18, "gamma": 81.35}, "sites": [["Ni", "1a", 0, 0, 0], ["H", "2i", 0.0138, 0.2806, 0.3227], ["H", "2i", 0.0095, 0.9908, 0.6327], ["H", "2i", 0.0989, 0.5759, 1.0125], ["H", "2i", 0.0941, 0.6804, 0.4091], ["H", "2i", 0.1895, 0.6817, 0.7046], ["H", "2i", 0.1852, 0.8118, 0.5128], ["H", "2i", 0.2449, 0.3309, 0.0317], ["H", "2i", 0.2529, 0.0829, 0.6535], ["H", "2i", 0.2452, 0.4993, 0.5876], ["H", "2i", 0.2711, 0.1084, 0.2725], ["H", "2i", 0.2945, 0.3056, 0.7797], ["H", "2i", 0.3438, 1.0161, 0.5021], ["H", "2i", 0.3507, 0.9025, 0.6967], ["H", "2i", 0.3234, -0.0113, 0.1722], ["H", "2i", 0.3529, 0.4959, 0.0667], ["H", "2i", 0.3666, 0.1177, 0.8656], ["H", "2i", 0.4562, 0.319, 0.5022], ["H", "2i", 0.474, 0.1382, 0.1059], ["H", "2i", 0.4906, 0.2775, 0.8185], ["H", "2i", 0.5084, 0.3171, 0.2407], ["C", "2i", 0.0816, 0.686, 0.0162], ["C", "2i", 0.0924, 0.9043, 0.6885], ["C", "2i", 0.1132, 0.7715, 0.6439], ["C", "2i", 0.1265, 0.7129, 0.12], ["C", "2i", 0.1846, 0.6, 0.3741], ["C", "2i", 0.2127, 0.5993, 0.2273], ["C", "2i", 0.2507, 0.217, 0.0348], ["C", "2i", 0.2704, 0.9814, 0.6318], ["C", "2i", 0.2699, 0.4983, 0.4732], ["C", "2i", 0.3281, 0.4949, 0.1819], ["C", "2i", 0.3335, 0.1063, 0.1544], ["C", "2i", 0.3573, 0.2309, 0.8639], ["C", "2i", 0.3871, 0.3963, 0.426], ["C", "2i", 0.4158, 0.3948, 0.2798], ["P", "2i", 0.0222, 0.1566, 0.0916], ["O", "2i", 0.0967, 0.8425, 0.1331]], "relaxed_in": "r²SCAN+rVV10", "starting_structure": "a measured one from the Crystallography Open Database"}, "ground_state": {"method": "r²SCAN+rVV10", "program": "dft", "energy_above_hull_meV_per_atom": 136, "band_gap_eV": 2.33, "magnetic_order": "none"}, "notes_on_the_results": {"notes": ["The gap with spin–orbit coupling is HSE06's, less the 0.01 eV that the coupling takes from the gap in r²SCAN on this structure.", "The remaining notes are on the crystal's structure and ground state.", "Its volume ends 6% smaller than in the measured structure from which it began. The calculation leaves out thermal and zero-point expansion."]}, "run_times": {"this_property": ["HSE06 single point with band energies (73 atoms, 18 k-points, bands at 6 k-points): 31 s on 32 vCPUs (Intel Xeon).", "r²SCAN single point, 2 runs (73 atoms): 10 s (18 k-points) and 27 s (80 k-points) on 16 vCPUs (Intel Xeon).", "r²SCAN single point with band energies, 2 runs (73 atoms, 18 k-points): 10 s (bands at 30 k-points) and 15 s (bands at 69 k-points) on 16 vCPUs (AMD EPYC).", "r²SCAN+SOC single point with band energies (73 atoms, 18 k-points, with a search for the band edges over many further k-points): 29 s on 16 vCPUs (Intel Xeon).", "Together these used 41 vCPU-minutes.", "Of these, the runs added for a study of the band edges with spin–orbit coupling (methods run: r²SCAN, r²SCAN+SOC) used 24 vCPU-minutes.", "A calculation may also rest on runs that weren't added for it."]}}